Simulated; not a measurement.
{"formula": "Sc(IO3)3", "space_group": "R-3", "property": "phonon spectrum", "method": {"name": "harmonic phonons by finite displacements in r²SCAN+rVV10", "program": "The DFT code for the forces and phonopy 4.13 for the interpolation, with our own scripts for the force constants and sums", "known_error": "In our tests of r²SCAN on insulators without moments, the highest optical frequency at Γ, without any longitudinal shift, was typically 1.3% from the measured one (91 crystals) and the entropy at 298 K 1.2% (62), with nine in ten within about 6 and 4%, but one soft polar mode was 30% too low."}, "notes": ["The force constants are from frozen waves at 4 distinct wavevectors, on a superlattice that is at least 14 Å across.", "The LO–TO splitting is from Born charges and ε∞ found by perturbation theory with r²SCAN.", "The optical frequencies at Γ are without the shift of the longitudinal modes.", "The sums over the modes are given whether or not the crystal survives to each temperature, and leave out anharmonicity and thermal expansion.", "An instability between the calculated wavevectors could be missed, as could a weak one to a uniform strain.", "The Debye temperature is that of a Debye spectrum with the same mean frequency, and can lie far from the usual one, which rests on the sound waves.", "The dispersion's lines are in the reciprocal axes of the conventional cell, and run from Γ up to the wave that doubles the primitive cell. A point with * is interpolated, which is least sure for the lowest branches, and can make a real mode imaginary. At ζ = 0 the longitudinal modes have their shift for that direction.", "Wavevectors q are in the reciprocal axes of the conventional cell.", "The values leave out spin–orbit coupling.", "The remaining notes are on the crystal's structure and ground state.", "The gap in r²SCAN+rVV10 is typically 20 to 30% too narrow, by our tests."], "values": {"has_imaginary_modes": false, "highest_frequency_cm-1": 876, "optical_frequencies_at_gamma_cm-1": [68, 68, 77, 82, 87, 87, 93, 95, 113, 113, 123, 123, 127, 127, 133, 148, 148, 148, 151, 180, 180, 182, 190, 190, 193, 202, 202, 238, 242, 242, 256, 256, 266, 271, 289, 297, 297, 314, 314, 328, 345, 345, 357, 369, 369, 370, 370, 375, 388, 394, 394, 407, 407, 414, 414, 417, 432, 699, 699, 700, 700, 704, 711, 745, 745, 746, 746, 751, 806, 806, 807, 811, 811, 854, 860], "highest_longitudinal_frequency_at_gamma_cm-1": 864, "frequencies_at_zone_boundary_cm-1": {"q = (1/2, 0, 1/2)": [30, 42, 55, 57, 67, 70, 79, 81, 93, 95, 101, 105, 107, 118, 122, 124, 131, 133, 139, 144, 161, 170, 181, 183, 185, 194, 194, 201, 221, 225, 229, 230, 247, 250, 254, 269, 281, 296, 301, 304, 306, 318, 322, 338, 354, 357, 364, 367, 371, 387, 390, 392, 395, 400, 409, 412, 413, 422, 426, 428, 694, 697, 705, 712, 719, 730, 736, 741, 749, 756, 782, 788, 806, 808, 815, 838, 861, 866], "q = (0, 1/2, 1)": [34, 38, 60, 71, 72, 73, 83, 83, 89, 98, 100, 102, 107, 111, 122, 123, 124, 139, 144, 145, 157, 165, 174, 184, 186, 193, 194, 202, 217, 227, 230, 230, 247, 252, 262, 269, 280, 287, 302, 303, 306, 317, 318, 339, 354, 361, 362, 365, 373, 383, 392, 394, 398, 399, 402, 413, 415, 424, 428, 435, 693, 699, 704, 713, 717, 727, 734, 742, 751, 752, 764, 796, 807, 814, 818, 819, 858, 875], "q = (0, 0, 3/2)": [49, 52, 52, 68, 68, 75, 76, 76, 83, 104, 104, 110, 117, 119, 119, 123, 130, 130, 151, 151, 156, 167, 168, 168, 186, 191, 194, 194, 206, 206, 236, 236, 254, 261, 261, 264, 265, 294, 294, 300, 311, 311, 333, 339, 339, 363, 374, 374, 380, 390, 390, 396, 396, 398, 406, 406, 417, 417, 424, 432, 690, 690, 700, 700, 718, 734, 734, 738, 748, 749, 749, 804, 804, 814, 814, 818, 866, 874]}, "dispersion_cm-1": {"(ζ, 0, 0)": {"ζ = 0": [0, 0, 0, 68, 68, 77, 82, 87, 87, 93, 95, 113, 117, 123, 125, 127, 127, 133, 148, 148, 148, 151, 180, 182, 190, 190, 190, 193, 202, 215, 238, 242, 256, 256, 266, 271, 276, 289, 297, 297, 314, 324, 328, 345, 357, 360, 369, 370, 370, 375, 379, 388, 394, 407, 407, 414, 414, 417, 427, 432, 699, 699, 700, 704, 711, 731, 745, 745, 746, 751, 786, 806, 806, 807, 811, 854, 860, 864], "ζ = 3/4*": [37, 38, 53, 65, 71, 72, 77, 81, 87, 103, 105, 107, 110, 114, 114, 123, 129, 134, 145, 150, 154, 166, 172, 179, 185, 190, 194, 203, 209, 218, 234, 236, 243, 258, 258, 268, 271, 296, 297, 300, 313, 316, 322, 336, 347, 360, 365, 371, 377, 385, 388, 392, 395, 400, 408, 414, 415, 422, 425, 431, 692, 695, 702, 710, 716, 733, 735, 742, 746, 751, 756, 801, 806, 812, 815, 823, 859, 876], "ζ = 3/2": [34, 38, 60, 71, 72, 73, 83, 83, 89, 98, 100, 102, 107, 111, 122, 123, 124, 139, 144, 145, 157, 165, 174, 184, 186, 193, 194, 202, 217, 227, 230, 230, 247, 252, 262, 269, 280, 287, 302, 303, 306, 317, 318, 339, 354, 361, 362, 365, 373, 383, 392, 394, 398, 399, 402, 413, 415, 424, 428, 435, 693, 699, 704, 713, 717, 727, 734, 742, 751, 752, 764, 796, 807, 814, 818, 819, 858, 875]}, "(ζ, ζ, 0)": {"ζ = 0": [0, 0, 0, 68, 68, 77, 82, 87, 87, 93, 95, 113, 117, 123, 125, 127, 127, 133, 148, 148, 148, 151, 180, 182, 190, 190, 190, 193, 202, 215, 238, 242, 256, 256, 266, 271, 276, 289, 297, 297, 314, 324, 328, 345, 357, 360, 369, 370, 370, 375, 379, 388, 394, 407, 407, 414, 414, 417, 427, 432, 699, 699, 700, 704, 711, 731, 745, 745, 746, 751, 786, 806, 806, 807, 811, 854, 860, 864], "ζ = 1/3*": [24, 50, 58, 63, 65, 69, 81, 87, 87, 98, 100, 107, 111, 113, 117, 125, 127, 134, 143, 154, 156, 171, 176, 180, 188, 191, 197, 207, 212, 227, 233, 236, 240, 248, 258, 267, 286, 290, 299, 307, 308, 315, 320, 341, 346, 360, 365, 369, 376, 380, 390, 394, 397, 401, 403, 406, 422, 424, 425, 433, 693, 702, 703, 711, 721, 727, 734, 742, 748, 756, 771, 792, 807, 809, 816, 832, 859, 875], "ζ = 1/2": [34, 38, 60, 71, 72, 73, 83, 83, 89, 98, 100, 102, 107, 111, 122, 123, 124, 139, 144, 145, 157, 165, 174, 184, 186, 193, 194, 202, 217, 227, 230, 230, 247, 252, 262, 269, 280, 287, 302, 303, 306, 317, 318, 339, 354, 361, 362, 365, 373, 383, 392, 394, 398, 399, 402, 413, 415, 424, 428, 435, 693, 699, 704, 713, 717, 727, 734, 742, 751, 752, 764, 796, 807, 814, 818, 819, 858, 875]}, "(0, 0, ζ)": {"ζ = 0": [0, 0, 0, 68, 68, 78, 82, 87, 87, 95, 97, 113, 113, 123, 123, 127, 127, 133, 148, 148, 151, 153, 180, 180, 182, 190, 190, 193, 202, 202, 239, 242, 242, 256, 256, 266, 271, 291, 297, 297, 314, 314, 328, 345, 345, 367, 369, 369, 370, 370, 375, 394, 394, 407, 407, 414, 414, 416, 417, 441, 699, 699, 700, 700, 711, 745, 745, 746, 746, 747, 751, 806, 806, 811, 811, 823, 857, 860], "ζ = 3/4*": [34, 34, 42, 67, 67, 75, 80, 80, 87, 97, 108, 110, 110, 115, 115, 122, 127, 127, 152, 152, 154, 157, 174, 174, 184, 192, 192, 192, 206, 206, 239, 239, 245, 259, 259, 264, 269, 295, 295, 297, 314, 314, 327, 342, 342, 366, 370, 370, 378, 378, 378, 394, 394, 406, 410, 410, 419, 419, 422, 434, 694, 694, 701, 701, 714, 738, 738, 742, 749, 750, 750, 805, 805, 814, 814, 818, 855, 875], "ζ = 3/2": [49, 52, 52, 68, 68, 75, 76, 76, 83, 104, 104, 110, 117, 119, 119, 123, 130, 130, 151, 151, 156, 167, 168, 168, 186, 191, 194, 194, 206, 206, 236, 236, 254, 261, 261, 264, 265, 294, 294, 300, 311, 311, 333, 339, 339, 363, 374, 374, 380, 390, 390, 396, 396, 398, 406, 406, 417, 417, 424, 432, 690, 690, 700, 700, 718, 734, 734, 738, 748, 749, 749, 804, 804, 814, 814, 818, 866, 874]}}, "density_of_states": {"bin_width_cm-1": 50, "percent_of_modes": [3, 10, 12, 10, 7, 8, 7, 11, 9, 0, 0, 0, 0, 2, 9, 3, 5, 3]}, "mean_frequency_cm-1": 357, "mean_frequency_by_element_cm-1": {"Sc": 272, "I": 195, "O": 420}, "debye_temperature_of_the_mean_frequency_K": 684, "widest_gap_cm-1": 249, "branch_groups": [{"branches": 60, "range_cm-1": [0, 441], "kinetic_energy_percent": {"O": 63, "I": 27}}, {"branches": 18, "range_cm-1": [690, 876], "kinetic_energy_percent": {"O": 90}}], "zero_point_energy_meV_per_atom": 66.3, "vibrational_free_energy_meV_per_atom": {"50 K": 66, "100 K": 64, "200 K": 52, "298 K": 33, "600 K": -62, "1000 K": -243}, "vibrational_entropy_J_per_K_mol_atoms": {"50 K": 2.4, "100 K": 6.8, "200 K": 15.4, "298 K": 22.3, "600 K": 37.1, "1000 K": 49.2}, "isochoric_heat_capacity_J_per_K_mol_atoms": {"50 K": 4.1, "100 K": 9.2, "200 K": 15.5, "298 K": 19.0, "600 K": 22.9, "1000 K": 24.2}, "isochoric_specific_heat_at_298_K_J_per_g_K": 0.433, "mean_on_site_force_constant_N_per_m": {"Sc": 231, "I": 600, "O": 224}, "rms_displacement_along_one_axis_at_298_K_Å": {"Sc": 0.095, "I": 0.101, "O": 0.123}, "rms_displacement_along_one_axis_at_0_K_Å": {"Sc": 0.044, "I": 0.037, "O": 0.064}, "rms_displacement_by_axis_at_298_K_Å": {"Sc": {"c": 0.1, "perpendicular to c": 0.092}, "I": {"c": 0.111, "perpendicular to c": 0.096}, "O": {"c": 0.121, "perpendicular to c": 0.124}}}, "structure": {"cell": {"a": 9.724, "c": 13.904}, "sites": [["Sc", "6c", 0, 0, 0.1752], ["I", "18f", 0.0043, 0.296, 0.5816], ["O", "18f", 0.0247, 0.7558, 0.5456], ["O", "18f", 0.0267, 0.1835, 0.2669], ["O", "18f", 0.0363, 0.195, 0.9073]], "relaxed_in": "r²SCAN+rVV10", "starting_structure": "a measured one from the Crystallography Open Database"}, "ground_state": {"method": "r²SCAN+rVV10", "program": "dft", "energy_above_hull_meV_per_atom": 0, "magnetic_order": "none"}, "notes_on_the_results": {"notes": ["The zone's boundary is listed only where a wave doubles the cell. The softest mode there has 75% of its kinetic energy on I and 23% on O. O moves furthest."]}, "run_times": {"this_property": ["r²SCAN+rVV10 single point (26 atoms, 32 k-points): 17 s on 4 vCPUs (AMD EPYC).", "r²SCAN+rVV10 single point, 117 runs: from 9 s (26 atoms, 32 k-points) to 26 s (52 atoms, 16 k-points) on 16 vCPUs, summing to 36 min.", "r²SCAN DFPT permittivity and Born charges with their ground state (26 atoms, 32 k-points, further k-points of its own for the field's response): 17 s on 16 vCPUs (AMD EPYC).", "phonopy, phonon spectrum and thermal properties from given force constants (26 atoms): 6 s on 4 vCPUs (AMD EPYC).", "phonopy, phonon density of states from given force constants (26 atoms): 4 s on 4 vCPUs (AMD EPYC).", "phonopy, phonon dispersion from given force constants (26 atoms): 2 s on 4 vCPUs (AMD EPYC).", "Together these used 9.7 vCPU-hours."]}}